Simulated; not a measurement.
{"formula": "Y3AuGa3", "space_group": "C2/m", "property": "relaxed structure and formation energy", "method": {"name": "r²SCAN", "program": "our DFT code", "known_error": "On alloys and other crystals with few anions or none in our tests, it missed measured formation enthalpies by 0.05 eV per atom and volumes by 1.5% on average. Its competing phases and elements may have used any of our builds. Put on one zero, their energies agreed within 0.13 meV per atom in nine of ten, but about one magnetic run in fifty ended in another state."}, "notes": ["A learned potential took the relaxation's first steps, and DFT finished it. No distortion of lower symmetry was looked for, except any that an order of spins or orbitals brings, so the crystal may be unstable against one.", "The values with spin–orbit coupling rest on a further run, with no atom moved. All the others leave it out. In our tests on six compounds, our DFT code and VASP differed by 0.01 eV per atom on average in the coupling's effect on the formation energy.", "The hull is built from a list of measured and predicted phases of these elements, in the same method. Most of those were relaxed by a learned potential and then loosely by DFT, which in a few left the potential's cell as it was.", "In our tests the cohesive energies of 22 transition metals missed by 0.4 eV per atom on average, and a compound carries its elements' errors in proportion.", "The states at the Fermi level are averaged over about 0.1 eV.", "A label such as Y1 counts that element's sites, in the structure's order.", "The formation energy is relative to hcp Y (ferromagnetic in r²SCAN, unlike the real metal; the moments lower that metal by about 40 meV per Y atom), fcc Au and α-Ga.", "Our list of phases has no other structure of this formula, so none was compared."], "structure": {"cell": {"a": 10.675, "b": 4.394, "c": 14.291, "beta": 110.1}, "sites": [["Y", "4i", 0.0399, 0, 0.3814], ["Y", "4i", 0.1038, 0, 0.9243], ["Y", "4i", 0.2393, 0, 0.2269], ["Au", "4i", 0.2496, 0, 0.6136], ["Ga", "4i", 0.3713, 0, 0.4598], ["Ga", "4i", 0.3909, 0, 0.9251], ["Ga", "4i", 0.4736, 0, 0.7735]], "relaxed_in": "r²SCAN", "before_relaxation": {"source": "a calculated one from the Alexandria database", "space_group": "C2/m", "cell": {"a": 10.766, "b": 4.408, "c": 14.321, "beta": 109.95}, "sites": [["Y", "4i", 0.0356, 0, 0.38], ["Y", "4i", 0.1054, 0, 0.925], ["Y", "4i", 0.238, 0, 0.2258], ["Au", "4i", 0.2529, 0, 0.613], ["Ga", "4i", 0.3713, 0, 0.4596], ["Ga", "4i", 0.3902, 0, 0.925], ["Ga", "4i", 0.4765, 0, 0.7737]]}}, "values": {"formation_energy_eV_per_atom": -0.817, "energy_above_hull_meV_per_atom": 14, "cohesive_energy_eV_per_atom": 4.29, "band_gap_eV": 0.0, "states_at_fermi_level_per_eV_per_atom": 0.39, "unenhanced_sommerfeld_coefficient_mJ_per_K2_per_mol_of_atoms": 0.92, "density_g_per_cm3": 7.1, "volume_Å3_per_atom": 22.48, "magnetic_order": "none", "formation_energy_with_spin_orbit_eV_per_atom": -0.83, "band_gap_with_spin_orbit_eV": 0.0, "states_at_fermi_level_with_spin_orbit_per_eV_per_atom": 0.39, "dimensions_of_bonding": 3, "is_polar": false, "nearest_neighbours_Å": {"Ga–Ga": 2.57, "Au–Ga": 2.58, "Y–Ga": 3.06}, "neighbours": {"Y1": "7 Ga at 3.07 to 3.32 Å, 4 Au (1 at 3.12, 2 at 3.13 and 1 at 3.30 Å) and 1 Y at 3.55 Å", "Y2": "7 Ga (5 at 3.06 and 2 at 3.16 Å) and 6 Y at 3.56 to 3.85 Å", "Y3": "6 Ga (3 at 3.07, 1 at 3.14 and 2 at 3.16 Å), 2 Au at 3.14 Å and 2 Y at 3.55 and 3.56 Å", "Au": "4 Ga (2 at 2.58, 1 at 2.68 and 1 at 2.91 Å) and 6 Y at 3.12 to 3.30 Å", "Ga1": "3 Au (2 at 2.58 and 1 at 2.91 Å), 1 Ga at 2.59 Å and 6 Y at 3.07 to 3.32 Å", "Ga2": "2 Ga at 2.57 and 2.60 Å (103° apart) and 7 Y (3 at 3.06, 2 at 3.07 and 2 at 3.16 Å)", "Ga3": "1 Ga at 2.60 Å, 1 Au at 2.68 Å (Ga–Ga–Au 105°) and 7 Y at 3.06 to 3.16 Å"}, "shortest_distances_of_other_pairs_Å": {"Au–Au": 3.92}, "lowest_mixture_of_other_formulas": [{"formula": "YGa", "space_group": "Cmcm", "share_of_atoms": 0.571, "formation_energy_eV_per_atom": -0.764, "structure_is_from": "the Materials Project"}, {"formula": "YAuGa", "space_group": "Imm2", "share_of_atoms": 0.429, "formation_energy_eV_per_atom": -0.921, "structure_is_by_analogy": true}], "energy_above_that_mixture_meV_per_atom": 14}, "notes_on_the_results": {"notes": ["The relaxed crystal is itself among the listed phases, one from Alexandria.", "No lower state came from starting with parallel or opposed spins."]}, "run_times": {"relaxation_and_ground_state": ["The learned potential PET-MAD, first guess at the structure, which DFT may not use (14 atoms): 10 s on 4 vCPUs (Intel Xeon).", "Our DFT code, r²SCAN single point, 3 runs (14 atoms): from 20 s (120 k-points, light settings) to 31 s (36 k-points, spin-polarised) on 4 vCPUs (AMD EPYC), summing to 74 s.", "Our DFT code, r²SCAN single point, 9 runs: from 13 s (14 atoms, 120 k-points, spin-polarised, light settings) to 51 s (28 atoms, 60 k-points, spin-polarised, light settings) on 16 vCPUs, summing to 3.7 min.", "Our DFT code, r²SCAN relaxation (14 atoms, 144 k-points, 6 steps): 19 s on 16 vCPUs (AMD EPYC).", "Our DFT code, r²SCAN single point with band energies (14 atoms, 144 k-points, bands at 236 k-points): 33 s on 16 vCPUs (AMD EPYC).", "Our DFT code, r²SCAN single point with density of states (14 atoms, 98 k-points, 784-point k-mesh for the density of states): 16 s on 16 vCPUs (AMD EPYC).", "Our DFT code, r²SCAN+SOC single point with density of states (14 atoms, 98 k-points, 784-point k-mesh for the density of states): 77 s on 16 vCPUs (AMD EPYC).", "Together these used 1.7 vCPU-hours."]}}